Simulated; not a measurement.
{"formula": "BaMg3TiN4", "space_group": "Cm", "property": "band gap under pressure", "method": {"name": "r²SCAN, from cells of slightly less and more volume with the shape and atoms relaxed, at 0 K", "program": "dft", "known_error": "In our tests of r²SCAN on nine mostly stiff crystals without moments, the gap's dE/d ln V was on average 1.0 eV from the measured one and its dE/dP 7 meV per GPa, though a soft crystal's error per GPa can be many times that."}, "notes": ["The remaining notes are on the crystal's structure and ground state.", "The gap in r²SCAN is typically 20 to 30% too narrow, by our tests."], "caution": "Some of these results are doubtful; see the notes after them.", "values": {"gap_slope_with_pressure_meV_per_GPa": 8.5, "gap_slope_with_log_volume_eV": -0.96, "least_direct_gap_slope_with_log_volume_eV": -0.81, "hydrostatic_bulk_modulus_GPa": 112}, "structure": {"cell": {"a": 11.807, "b": 3.516, "c": 8.434, "beta": 134.28}, "sites": [["Ba", "2a", 0, 0, 0], ["Mg", "2a", 0.1848, 0, 0.5553], ["Mg", "2a", 0.3748, 0, 0.1948], ["Mg", "2a", 0.651, 0, 0.8303], ["Ti", "2a", 0.8204, 0, 0.4572], ["N", "2a", 0.2541, 0, 0.8546], ["N", "2a", 0.4044, 0, 0.6183], ["N", "2a", 0.62, 0, 0.3696], ["N", "2a", 0.7781, 0, 0.1967]], "relaxed_in": "r²SCAN", "starting_structure": "a calculated one, made by putting other elements into a structure from the Materials Project or the Crystallography Open Database and relaxing it with the learned potential PET-OMat"}, "ground_state": {"method": "r²SCAN", "program": "dft", "energy_above_hull_meV_per_atom": 0, "band_gap_eV": 2.65, "magnetic_order": "none"}, "notes_on_the_results": {"notes": ["With 2% less and more volume (steps of 0.02 in ln V), and the shape and atoms relaxed, the pressure changes by +2.34 and −2.15 GPa, which is a bulk modulus of 112 GPa. Each 1% of volume changes a by 0.38%, b by 0.23% and c by 0.36%, and the angles too.", "The r²SCAN gap changes by +20 meV when squeezed and by −18 meV when stretched, so dE/d ln V is −0.96 eV and dE/dP is 8.5 meV per GPa.", "The least direct gap changes by +17 meV when squeezed and by −16 meV when stretched, so its dE/d ln V is −0.81 eV and its dE/dP is 7.3 meV per GPa.", "A slope of under 1 eV in the volume is within the method's error, so even its sign is unsure."]}, "run_times": {"this_property": ["r²SCAN relaxation in a fixed cell, 7 runs (9 atoms, 375 k-points): from 13 s (3 steps) to 23 s (4 steps) on 16 vCPUs (AMD EPYC), summing to 2.0 min.", "r²SCAN single point with band energies, 3 runs (9 atoms, 81 k-points, bands at 69 k-points): 13 to 14 s each on 4 vCPUs (AMD EPYC), summing to 41 s.", "Together these used 36 vCPU-minutes."]}}